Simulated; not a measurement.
{"formula": "MnRh2Se4", "space_group": "Fd-3m", "property": "band gap and magnetic moments under pressure", "method": {"name": "r²SCAN, from cells of slightly less and more volume with the shape and atoms relaxed, at 0 K", "program": "dft", "known_error": "In our tests of r²SCAN on nine mostly stiff crystals without moments, the gap's dE/d ln V was on average 1.0 eV from the measured one and its dE/dP 7 meV per GPa, though a soft crystal's error per GPa can be many times that, and those tests say nothing of a magnet's slopes."}, "notes": ["The remaining notes are on the crystal's structure and ground state.", "r²SCAN can choose the wrong magnetic order, or give one to a crystal that really has none."], "caution": "Some of these results are doubtful; see the notes after them.", "structure": {"origin_choice": 2, "cell": {"a": 10.517}, "sites": [["Mn", "8a", 0.125, 0.125, 0.125], ["Rh", "16d", 0.5, 0.5, 0.5], ["Se", "32e", 0.2632, 0.2632, 0.2632]], "relaxed_in": "r²SCAN", "starting_structure": "a calculated one from the Alexandria database"}, "values": {"gap_slope_with_pressure_meV_per_GPa": -5.9, "gap_slope_with_log_volume_eV": 0.51, "least_direct_gap_slope_with_log_volume_eV": 0.37, "log_moment_slope_with_log_volume": 0.26, "hydrostatic_bulk_modulus_GPa": 87.2}, "ground_state": {"method": "r²SCAN", "program": "dft", "energy_above_hull_meV_per_atom": 0, "band_gap_eV": 0.69, "magnetic_order": "antiferromagnetic"}, "notes_on_the_results": {"notes": ["With 2% less and more volume (steps of 0.02 in ln V), and the shape and atoms relaxed, in the same magnetic order, the pressure changes by +1.81 and −1.67 GPa, which is a bulk modulus of 87.2 GPa.", "The r²SCAN gap changes by −11 meV when squeezed and by +10 meV when stretched, so dE/d ln V is 0.51 eV and dE/dP is −5.9 meV per GPa.", "The least direct gap changes by −8 meV when squeezed and by +7 meV when stretched, so its dE/d ln V is 0.37 eV and its dE/dP is −4.3 meV per GPa.", "The integral of the spin density's size, which is 0.70 μB per atom, changes by −0.55% when squeezed and by +0.49% when stretched, so d ln m/d ln V is 0.26.", "A slope of under 1 eV in the volume is within the method's error, so even its sign is unsure.", "The remaining notes are on the crystal's structure and ground state.", "Without a U, the gap in r²SCAN of a compound with moments on an open d shell can be several times too narrow."]}, "run_times": {"this_property": ["r²SCAN relaxation in a fixed cell, 3 runs (14 atoms, 5×5×5 k-mesh, spin-polarised): from 14 s (1 step) to 25 s (3 steps) on 16 vCPUs (AMD EPYC), summing to 62 s.", "r²SCAN single point with band energies, 3 runs (14 atoms, 5×5×5 k-mesh, bands at 10 k-points, spin-polarised): 41 to 43 s each on 4 vCPUs (AMD EPYC), summing to 2.1 min.", "Together these used 25 vCPU-minutes."]}}